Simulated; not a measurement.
{"material": "amorphous Hf₄₃Ti₃₁Zr₂₆ oxide", "family": "amorphous high-κ oxides", "design": {"base": "Hf", "second": "Ti", "second_percent": 31, "third": "Zr", "third_percent": 26, "fourth": null, "fourth_percent": 0, "nitrogen": 0}, "nominal_atomic_percent": {"Hf": 14.33, "O": 66.67, "Ti": 10.33, "Zr": 8.67}, "method": "One cell of this glass, which learned potentials quenched from the melt and DFT then relaxed. One cell's values scatter about the glass's. Springs kept the hot anions from pairing. So fast a quench leaves more disorder than a real glass has, and the composition may really crystallise or unmix. VASP then calculated the cells in r²SCAN+rVV10 at one k-point, without spin. A cell counts as relaxed if no force is over 0.15 eV/Å. A learned potential proposes how the ions follow a strain or a field, and directions in which it slides are pinned. That can leave one cell's modulus a fifth too high. The moduli are Voigt's averages, an upper bound. Neighbours are counted within 1.32 times the cation's usual distance to its three nearest anions, and their means are over the cations. The mean bond length averages each kind of bond's median. The formation energy is from the elements' crystals and molecules, whose runs had their own cutoff and k-meshes, with no correction. The electrons' responses are plain r²SCAN's. The spectrum is of independent electrons on a finer mesh, with the empty bands raised by HSE06's shift. Tauc's line is fitted where α is 30,000 to 200,000 per cm, and no gap is given where it ends well below the cells' lowest transitions. The index is at 633 nm, from ε∞ in a finite field, with that spectrum's dispersion.", "check_against_measurements": {"summary": "Against measurements on dense films and bulk glasses of oxides and oxynitrides, this method's mean error, and its root-mean-square error in a change, were: density 1% low and 5% (45 cases); Young's modulus 18% low and 21% (29 cases); index 1% high and 3% (34 cases); dielectric constant κ 3% low and 37% (76 cases); Tauc gap 13% low and 23% (31 cases, and 1 with no value). Over amorphous materials of all sorts, they were 1% high and 2% for 50 bond lengths, and 1% high and 13% for 53 coordination numbers. No formation energy or thermal conductivity was compared.", "properties": {"density": {"bar": "met", "least_change_taken_as_resolved": "12%"}, "Young's modulus": {"bar": "missed, with an error in a change of 21% (23% among films), against a bar of 11% and 64% for predicting no change", "least_change_taken_as_resolved": "26%"}, "refractive index": {"bar": "missed, with an error in a change of 4.1% among films, against a bar of 3.5% and 19% for predicting no change", "least_change_taken_as_resolved": "7%"}, "dielectric constant κ": {"bar": "missed, with an error in a change of 37% (45% among films), against a bar of 15% and 90% for predicting no change", "least_change_taken_as_resolved": "57%"}, "Tauc gap": {"bar": "missed, with an error in a change of 23%, against a bar of 9% and 39% for predicting no change", "least_change_taken_as_resolved": "26%"}, "mean bond length": {"bar": "missed, with an error in a change of 2.7% among films, against a bar of 2% and 22% for predicting no change", "least_change_taken_as_resolved": "4%"}, "mean coordination number": {"bar": "missed, with an error in a change of 13% (15% among films), against a bar of 10% and 69% for predicting no change", "least_change_taken_as_resolved": "17%"}}}, "atoms_in_the_cell": {"Hf": 14, "O": 64, "Ti": 10, "Zr": 8}, "density_g_per_cm3": 6.903, "youngs_modulus_gpa": 140.519, "mean_coordination": 6.281, "mean_bond_length_angstrom": 2.067, "formation_energy_ev_per_atom": -3.582, "static_dielectric_constant": 21.985, "refractive_index": 2.232, "tauc_gap_ev": 4.337, "bulk_modulus_gpa": 128.004, "shear_modulus_gpa": 53.347, "electronic_dielectric_constant": 4.778, "hse06_gap_between_levels_at_gamma_ev": 3.89, "failures": [], "structure_from_the_learned_potential": {"cubic_cell_side_angstrom": 10.454, "positions_angstrom": {"Hf": [[10.265, 3.835, 5.803], [7.41, 3.922, 4.373], [0.019, 7.998, 6.396], [1.531, 1.198, 0.272], [7.481, 6.924, 2.018], [3.684, 8.231, 1.939], [8.393, 5.405, 8.448], [2.117, 5.44, 7.876], [4.298, 10.199, 9.53], [5.41, 5.292, 6.889], [8.027, 3.838, 1.17], [6.723, 2.335, 7.264], [6.621, 9.252, 6.975], [4.783, 4.836, 1.999]], "O": [[10.387, 9.976, 6.893], [2.375, 9.157, 3.291], [9.219, 6.577, 9.885], [6.632, 5.257, 0.78], [10.016, 4.53, 0.899], [0.97, 5.556, 2.538], [2.155, 9.585, 5.863], [8.38, 9.998, 0.632], [9.461, 7.668, 1.631], [2.653, 9.769, 8.314], [1.1, 3.696, 4.24], [4.644, 2.986, 1.033], [10.144, 4.064, 7.878], [7.529, 7.704, 3.823], [9.958, 1.957, 0.269], [3.92, 6.37, 7.942], [9.267, 2.855, 2.76], [7.086, 0.602, 6.185], [2.447, 3.861, 8.993], [4.857, 9.498, 5.767], [4.22, 5.268, 0.074], [2.719, 9.953, 0.487], [5.687, 2.985, 5.566], [7.292, 0.839, 3.187], [0.325, 1.786, 6.101], [8.479, 2.579, 5.555], [5.887, 0.865, 8.525], [3.007, 1.517, 5.961], [3.334, 6.383, 2.698], [3.423, 1.591, 9.727], [1.758, 2.734, 1.542], [0.45, 0.069, 1.662], [0.916, 1.434, 8.696], [4.765, 9.774, 2.793], [1.528, 7.788, 1.281], [3.479, 4.443, 6.246], [4.039, 8.029, 10.345], [7.793, 9.398, 8.717], [1.593, 7.546, 7.666], [7.389, 1.89, 0.784], [8.371, 1.548, 8.379], [1.376, 6.22, 9.784], [5.425, 6.99, 1.881], [7.304, 4.328, 7.044], [1.048, 5.478, 6.136], [8.14, 5.203, 2.743], [0.303, 7.657, 4.508], [5.211, 3.5, 8.25], [8.919, 5.157, 5.07], [9.71, 10.317, 3.821], [7.014, 7.771, 0.156], [8.309, 3.773, 9.606], [5.745, 0.049, 0.466], [3.71, 4.168, 3.684], [8.415, 8.813, 5.936], [5.095, 8.799, 8.237], [6.28, 5.478, 4.91], [9.07, 6.726, 7.056], [4.219, 1.654, 3.686], [6.425, 6.012, 8.695], [0.013, 9.002, 9.608], [6.341, 7.254, 6.485], [6.354, 3.416, 2.724], [3.323, 7.026, 5.355]], "Ti": [[7.764, 6.824, 5.338], [8.748, 8.463, 10.025], [5.492, 6.685, 10.143], [3.898, 2.947, 5.115], [0.255, 6.253, 0.83], [4.038, 3.382, 9.696], [0.545, 3.73, 2.414], [7.259, 0.526, 9.88], [1.52, 0.626, 6.974], [9.778, 2.52, 9.0]], "Zr": [[5.648, 1.295, 2.205], [3.534, 8.28, 6.874], [3.606, 10.323, 4.459], [0.446, 8.794, 2.831], [2.345, 5.63, 4.307], [9.063, 0.486, 5.601], [1.819, 8.304, 9.703], [9.009, 0.898, 2.075]]}}, "structure_relaxed_by_dft": {"cubic_cell_side_angstrom": 10.441, "positions_angstrom": {"Hf": [[10.248, 3.824, 5.798], [7.407, 3.904, 4.357], [0.027, 7.975, 6.385], [1.53, 1.196, 0.285], [7.459, 6.925, 2.015], [3.67, 8.227, 1.929], [8.388, 5.386, 8.433], [2.12, 5.429, 7.853], [4.298, 10.192, 9.517], [5.395, 5.28, 6.868], [7.996, 3.835, 1.161], [6.72, 2.344, 7.266], [6.617, 9.235, 6.95], [4.77, 4.845, 2.002]], "O": [[10.393, 9.955, 6.892], [2.367, 9.133, 3.292], [9.198, 6.572, 9.865], [6.614, 5.269, 0.764], [9.987, 4.523, 0.886], [0.95, 5.547, 2.53], [2.158, 9.563, 5.853], [8.38, 9.986, 0.638], [9.44, 7.655, 1.621], [2.662, 9.756, 8.295], [1.091, 3.687, 4.233], [4.635, 2.989, 1.038], [10.128, 4.071, 7.876], [7.542, 7.699, 3.824], [9.945, 1.964, 0.278], [3.924, 6.368, 7.944], [9.233, 2.868, 2.759], [7.085, 0.609, 6.201], [2.433, 3.855, 8.989], [4.864, 9.487, 5.753], [4.205, 5.275, 0.075], [2.719, 9.936, 0.493], [5.678, 2.995, 5.578], [7.286, 0.834, 3.196], [0.325, 1.787, 6.12], [8.471, 2.576, 5.546], [5.877, 0.882, 8.528], [2.998, 1.515, 5.966], [3.314, 6.371, 2.675], [3.415, 1.588, 9.73], [1.754, 2.734, 1.548], [0.451, 0.077, 1.666], [0.921, 1.426, 8.706], [4.743, 9.78, 2.777], [1.521, 7.775, 1.271], [3.466, 4.432, 6.265], [4.026, 8.023, 10.326], [7.78, 9.398, 8.701], [1.599, 7.529, 7.651], [7.377, 1.882, 0.787], [8.373, 1.549, 8.367], [1.374, 6.206, 9.76], [5.414, 6.996, 1.892], [7.299, 4.33, 7.018], [1.035, 5.471, 6.123], [8.112, 5.203, 2.732], [0.334, 7.618, 4.498], [5.208, 3.506, 8.25], [8.908, 5.142, 5.041], [9.704, 10.295, 3.823], [6.999, 7.761, 0.14], [8.28, 3.756, 9.587], [5.752, 0.023, 0.466], [3.705, 4.172, 3.692], [8.428, 8.807, 5.94], [5.109, 8.787, 8.229], [6.265, 5.459, 4.895], [9.054, 6.702, 7.028], [4.229, 1.664, 3.696], [6.422, 6.002, 8.662], [0.012, 8.988, 9.592], [6.316, 7.242, 6.463], [6.344, 3.413, 2.706], [3.34, 6.991, 5.355]], "Ti": [[7.75, 6.798, 5.329], [8.729, 8.461, 10.016], [5.482, 6.671, 10.099], [3.892, 2.943, 5.116], [0.247, 6.246, 0.816], [4.024, 3.383, 9.693], [0.527, 3.729, 2.406], [7.249, 0.525, 9.863], [1.531, 0.605, 6.977], [9.78, 2.515, 8.989]], "Zr": [[5.648, 1.297, 2.199], [3.554, 8.254, 6.863], [3.599, 10.311, 4.453], [0.44, 8.777, 2.831], [2.321, 5.629, 4.288], [9.057, 0.486, 5.606], [1.82, 8.288, 9.687], [9.003, 0.902, 2.082]]}}, "run_times": ["melt and quench on the learned potential PET-MAD-S 1.6 (with VASP's single points, to correct its pressure), 6 runs (96 to 102 atoms): 3,322 to 6,301 s each on 4 vCPUs (AMD EPYC, Intel Xeon).", "r²SCAN+rVV10 relaxation in VASP, 6 runs (96 to 102 atoms): 297 to 2,349 s each on 16 vCPUs (AMD EPYC, Intel Xeon).", "r²SCAN response to a field in VASP, 4 runs (96 to 99 atoms): 990 to 2,357 s each on 16 vCPUs (AMD EPYC).", "r²SCAN+rVV10 force constants in VASP, 4 runs (96 to 99 atoms): 445 to 1,026 s each on 16 vCPUs (AMD EPYC, Intel Xeon).", "r²SCAN+rVV10 elastic constants in VASP, 6 runs (96 to 102 atoms): 810 to 2,292 s each on 16 vCPUs (AMD EPYC, Intel Xeon).", "HSE06 levels in VASP, 4 runs (96 to 99 atoms): 178 to 332 s each on 16 vCPUs (AMD EPYC, Intel Xeon).", "r²SCAN optical spectrum in VASP, 4 runs (96 to 99 atoms): 481 to 951 s each on 16 vCPUs (AMD EPYC, Intel Xeon)."]}